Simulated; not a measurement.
{"formula": "Sc4In2O9", "space_group": "P-3c1", "property": "effective masses", "method": {"name": "r²SCAN without spin–orbit coupling or phonons, as the bare bands' conductivity masses, averaged over each edge's carriers at 300 K", "program": "The DFT code and BoltzTraP2 26.3.1", "known_error": "We have no test on bands as narrow as its holes', whose masses depend strongly on the functional, and whose real carriers often hop as small polarons, while in our tests the electrons' masses of 12 semiconductors were 8% off HSE06's."}, "notes": ["A carrier's mass is the harmonic mean over directions.", "The distance to the next band is the least at one k-point, among the states within 0.1 eV of the edge.", "The remaining notes are on the crystal's structure and ground state.", "The gap in r²SCAN is typically 20 to 30% too narrow, by our tests."], "values": {"electron_mass_mₑ": 0.54, "electron_masses_by_direction_mₑ": {"in the ab plane": 0.53, "along c": 0.55}, "electron_density_of_states_mass_mₑ": 0.52, "effective_density_of_conduction_states_at_300_K_per_cm3": 9.4e+18, "conduction_bottom_at": "Γ", "distance_to_the_next_conduction_band_eV": 0.46, "hole_mass_mₑ": 4.0, "hole_masses_by_direction_mₑ": {"in the ab plane": 3.3, "along c": 7.0}, "hole_density_of_states_mass_mₑ": 8.7, "effective_density_of_valence_states_at_300_K_per_cm3": 6.4e+20, "valence_top_at": "Γ", "distance_to_the_next_valence_band_eV": 0.0}, "structure": {"cell": {"a": 5.382, "c": 14.412}, "sites": [["Sc", "4d", "1/3", "2/3", 0.022], ["Sc", "4d", "1/3", "2/3", 0.3116], ["In", "4c", 0, 0, 0.1426], ["O", "6f", 0.3069, 0, 0.25], ["O", "12g", 0.0339, 0.3764, 0.9177]], "relaxed_in": "r²SCAN", "starting_structure": "a calculated one from the Alexandria database"}, "ground_state": {"method": "r²SCAN", "program": "dft", "energy_above_hull_meV_per_atom": 45, "magnetic_order": "none"}, "notes_on_the_results": {"notes": ["Two bands meet at the valence top."]}, "run_times": {"this_property": ["r²SCAN single point with band energies, 6 runs (30 atoms, 36 k-points): from 7 s (bands at 25 k-points) to 2.4 min (bands at 320 k-points) on 16 vCPUs, summing to 4.3 min.", "BoltzTraP2, band interpolation and Boltzmann transport (30 atoms, 12 bands, 429 irreducible k-points): 19 s on 4 vCPUs (Intel Xeon).", "Together these used 71 vCPU-minutes."]}}